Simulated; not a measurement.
{"series": "Films of W(110) between two crystals of Mo(110)", "what_changes": "the film's thickness", "about": "These values are gathered from the members' own records, and the series may have further members that aren't given here. A pair of members is compared in the methods that have both. The methods disagree on it if two put it in opposite orders, each by more than any stated margin, and it's otherwise too close to tell if one is within that margin. Signs are counted likewise. A percentage is null where the mean size is within the margin. Agreement between methods doesn't show that they're right.", "quantities": [{"quantity": "the specific resistance at 300 K, in fΩ m²", "methods_and_checks": ["Landauer transmission at zero bias between perfect leads, by plane-wave DFT, with every method on one structure. The value is 1/G − (1/G₁ + 1/G₂)/2, where G₁ and G₂ are the ballistic conductances of the two leads alone. This method missed its lab check. On sharp joins of 27 pairs of elemental metals, the main method differed from the resistances measured in cold, mostly sputtered multilayers by a factor of 1.8 on average, with 16 too high, and several off by over threefold. A magnet counted by a quarter of the sum of its two spins' resistances. Without the 4 pairs that mix most in those samples the mean factor was 1.6. Where two pairs' measurements differ by over 75%, it ordered them rightly 83% of the time. Through a layer of h-BN it was many orders of magnitude under the one measurement, whose transferred sheet may not have been in clean contact. We found no usable measurement for a conducting liner, a residue or a compound's join."], "members": [{"member": "4 atomic planes of W(110)", "note": "4:4:4 cells of Mo:W:Mo, with their closest rows 0° apart and strains of up to 0.4%.", "r²SCAN": 0.382, "PBEsol": 0.306, "LAK": 0.491}, {"member": "7 atomic planes of W(110)", "note": "4:4:4 cells of Mo:W:Mo, with their closest rows 0° apart and strains of up to 0.4%.", "r²SCAN": 0.482, "PBEsol": 0.401, "LAK": 0.666}], "agreement": {"margin": 0.02, "all methods": {"on_each_member's_sign": {"agree": 2, "disagree": 0}, "on_each_pair's_order": {"agree": 1, "disagree": 0}}, "PBEsol against r²SCAN": {"on_each_member's_sign": {"agree": 2, "disagree": 0}, "on_each_pair's_order": {"agree": 1, "disagree": 0}, "mean_difference": -0.0785, "mean_absolute_difference_as_percent_of_the_mean_size": 18.2, "mean_absolute_difference_in_changes_between_members_as_percent_of_their_mean_size": 5.0}, "LAK against r²SCAN": {"on_each_member's_sign": {"agree": 2, "disagree": 0}, "on_each_pair's_order": {"agree": 1, "disagree": 0}, "mean_difference": 0.147, "mean_absolute_difference_as_percent_of_the_mean_size": 33.9, "mean_absolute_difference_in_changes_between_members_as_percent_of_their_mean_size": 75.0}}}, {"quantity": "the work of adhesion (the least, where several interfaces were parted), in J/m²", "methods_and_checks": ["Plane-wave DFT, at 0 K, with the other methods as single points. Works of adhesion missed our lab check, on 12 similar pairs, nearly all with Cu. Clean cells at 0 K differed from the measurements, most of which were made hot, by 99% of their size on average (10 too high)."], "members": [{"member": "4 atomic planes of W(110)", "note": "4:4:4 cells of Mo:W:Mo, with their closest rows 0° apart and strains of up to 0.4%.", "r²SCAN": 6.55, "PBEsol": 6.7, "RPBE": 5.73}, {"member": "7 atomic planes of W(110)", "note": "4:4:4 cells of Mo:W:Mo, with their closest rows 0° apart and strains of up to 0.4%.", "r²SCAN": 6.57, "PBEsol": 6.7, "RPBE": 5.74}], "agreement": {"margin": 0.05, "all methods": {"on_each_member's_sign": {"agree": 2, "disagree": 0}, "on_each_pair's_order": {"agree": 0, "disagree": 0, "too_close_to_tell": 1}}, "PBEsol against r²SCAN": {"on_each_member's_sign": {"agree": 2, "disagree": 0}, "on_each_pair's_order": {"agree": 0, "disagree": 0, "too_close_to_tell": 1}, "mean_difference": 0.14, "mean_absolute_difference_as_percent_of_the_mean_size": 2.1, "mean_absolute_difference_in_changes_between_members_as_percent_of_their_mean_size": null}, "RPBE against r²SCAN": {"on_each_member's_sign": {"agree": 2, "disagree": 0}, "on_each_pair's_order": {"agree": 0, "disagree": 0, "too_close_to_tell": 1}, "mean_difference": -0.825, "mean_absolute_difference_as_percent_of_the_mean_size": 12.6, "mean_absolute_difference_in_changes_between_members_as_percent_of_their_mean_size": null}}}]}